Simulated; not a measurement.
{"formula": "Hg2SnGeAs4", "space_group": "I-4", "property": "orbital make-up of the electronic states", "method": {"name": "r²SCAN+rVV10, with Löwdin's projections of the states", "program": "our DFT code", "known_error": "In our tests on 61 crystals, our DFT code and VASP agreed within 0.05 eV on a centre and 1 point on a share nine times in ten, but another choice of orbitals often changes a share by 10 to 60% of itself, and typically moves a centre by 0.1 eV, or by 0.3 for an early metal's d and 0.7 for a metal's p."}, "notes": ["Our DFT code projects the states on free atoms' orbitals, made orthogonal by Löwdin's method, and our own script averages over energy, so counts and shares are approximate.", "A shell's centre is the mean energy of the middle 80% of its filled states, over all its element's atoms, and its marks are the means around their 10% and 90% points. Its count includes its share of the bonds, so a formally empty shell has one too.", "Energies are from the Fermi level, and states are counted down to −17 eV. A shell may have gaps between its marks, so its centre is a mean and needn't be a level. Weight in a distant band can pull a mark far out, and the centre too.", "Densities of states are of both spins, and are converged to about 5%, except beside narrow peaks and in dips. Those at the Fermi level are averaged over about 0.1 eV, so beside a steep edge they take in its tail.", "The rest of the states lies in shells that aren't named, such as most elements' outer s, or in no orbital, as between the atoms. Most metals' empty p shells aren't projected on, so their neighbours' counts and shares take in part of that weight.", "These states are calculated without spin–orbit coupling, which would split Hg 5d and Sn 5p."], "caution": "The crystal's structure or ground state is in some doubt; see the notes after the results.", "values": {"filled_shells": {"Hg 5d": {"electrons_per_atom": 9.9, "centre_eV": -7.3, "lower_mark_eV": -7.8, "upper_mark_eV": -6.3}, "Sn 5s": {"electrons_per_atom": 1.3, "centre_eV": -8.3, "lower_mark_eV": -12.4, "upper_mark_eV": -4.8}, "Sn 5p": {"electrons_per_atom": 2.2, "centre_eV": null, "lower_mark_eV": null, "upper_mark_eV": -1.7}, "Ge 4s": {"electrons_per_atom": 1.3, "centre_eV": -9.83, "lower_mark_eV": -13.1, "upper_mark_eV": -5.5}, "Ge 4p": {"electrons_per_atom": 2.4, "centre_eV": null, "lower_mark_eV": null, "upper_mark_eV": -2.1}, "As 4s": {"electrons_per_atom": 1.7, "centre_eV": -11.14, "lower_mark_eV": -12.9, "upper_mark_eV": -4.8}, "As 4p": {"electrons_per_atom": 3.9, "centre_eV": -3.17, "lower_mark_eV": -7.4, "upper_mark_eV": -0.9}}, "states_at_the_fermi_level_per_eV_per_atom": 0.004, "mean_states_per_eV_per_atom_in_ranges_from_the_fermi_level": {"−1.5 to 0 eV": 0.35, "−0.3 to 0 eV": 0.051, "0 to 0.3 eV": 0.002, "0 to 1.5 eV": 0.15}, "shares_at_the_fermi_level_percent": {"As 4p": 85, "Hg 5d": 6, "Sn 5p": 2, "Ge 4p": 1, "As 4s": 1, "the rest": 5}, "states_at_the_fermi_level_per_eV_per_atom_of_its_element": {"Hg 5d": 0.001, "Sn 5s": 0.0, "Sn 5p": 0.001, "Ge 4s": 0.0, "Ge 4p": 0.0, "As 4s": 0.0, "As 4p": 0.007}}, "structure": {"cell": {"a": 6.029, "c": 11.682}, "sites": [["Hg", "2a", 0, 0, 0], ["Hg", "2c", 0, 0.5, 0.25], ["Sn", "2b", 0, 0, 0.5], ["Ge", "2d", 0, 0.5, 0.75], ["As", "8g", 0.2351, 0.2639, 0.6306]], "relaxed_in": "r²SCAN+rVV10", "starting_structure": "a calculated one from the Open Quantum Materials Database"}, "ground_state": {"method": "r²SCAN+rVV10", "program": "our DFT code", "energy_above_hull_meV_per_atom": 38, "magnetic_order": "none"}, "notes_on_the_results": {"notes": ["Part of Sn 5p lies far down, among the s bands, which pull its lower mark down to −11.7 eV, and can pull its centre too, which comes out at −4.66 eV, so neither is given as a value.", "Part of Ge 4p lies far down, among the s bands, which pull its lower mark down to −11.7 eV, and can pull its centre too, which comes out at −5.15 eV, so neither is given as a value.", "Within 1.5 eV of the Fermi level the density of states, per eV and atom and averaged over about 0.1 eV, is highest (0.61) at −0.75 eV. Unaveraged, it is under 0.002, as in a gap or a very light band, from about −0.07 to +0.17 eV.", "The remaining notes are on the crystal's structure and ground state.", "The ground state's bands, in r²SCAN+rVV10, touch or overlap only slightly, and that functional can close a real gap."]}, "run_times": {"this_property": ["Our DFT code, r²SCAN+rVV10 single point with density of states (8 atoms, 6×6×6 k-mesh, 12×12×12 k-mesh for the density of states): 32 s on 16 vCPUs (AMD EPYC)."]}}